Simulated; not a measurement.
{"formula": "ZnGa2TeS3", "space_group": "P1", "property": "relaxed structure and formation energy", "method": {"name": "r²SCAN", "program": "dft", "known_error": "On compounds other than oxides and halides in our tests, it missed measured formation enthalpies by 0.06 eV per atom and volumes by 1.6% on average. Its competing phases and elements may have used any of our builds. Put on one zero, their energies agreed within 0.13 meV per atom in nine of ten, but about one magnetic run in fifty ended in another state."}, "notes": ["A learned potential took the relaxation's first steps, and DFT finished it. No distortion of lower symmetry was looked for, except any that an order of spins or orbitals brings, so the crystal may be unstable against one.", "The values with spin–orbit coupling rest on a further run, with no atom moved. All the others leave it out.", "The hull is built from a list of measured and predicted phases of these elements, in the same method. Most of those were relaxed by a learned potential and then loosely by DFT, which in a few left the potential's cell as it was.", "A label such as Ga1 counts that element's sites, in the structure's order.", "The formation energy is relative to hcp Zn, α-Ga, trigonal Te and orthorhombic S₈.", "Our list of phases has no other structure of this formula, so none was compared.", "The gap in r²SCAN is typically 20 to 30% too narrow, by our tests."], "values": {"formation_energy_eV_per_atom": -0.755, "energy_above_hull_meV_per_atom": 31, "cohesive_energy_eV_per_atom": 3.37, "band_gap_eV": 2.15, "gap_is_direct": true, "least_direct_gap_eV": 2.15, "density_g_per_cm3": 4.34, "volume_Å3_per_atom": 23.44, "magnetic_order": "none", "formation_energy_with_spin_orbit_eV_per_atom": -0.752, "band_gap_with_spin_orbit_eV": 2.1, "least_direct_gap_with_spin_orbit_eV": 2.1, "dimensions_of_bonding": 3, "is_polar": true, "nearest_neighbours_Å": {"Ga–S": 2.29, "Zn–S": 2.35, "Ga–Te": 2.59}, "neighbours": {"Zn": "3 S (1 at 2.35, 1 at 2.36 and 1 at 2.37 Å) and 1 Te at 2.62 Å [ZnS₃Te tetrahedron, angles 104 to 114°]", "Ga1 and Ga2": "3 S at 2.29 to 2.32 Å and 1 Te at 2.59 Å [GaS₃Te tetrahedron, angles 105 to 114°]", "Te": "2 Ga at 2.59 Å and 1 Zn at 2.62 Å", "S1, S2 and S3": "2 Ga at 2.29 to 2.32 Å and 1 Zn at 2.35 to 2.37 Å"}, "shortest_distances_of_other_pairs_Å": {"Zn–Ga": 3.73, "Ga–Ga": 3.74}, "lowest_mixture_of_other_formulas": [{"formula": "ZnGa2S4", "space_group": "I-4", "share_of_atoms": 0.75, "formation_energy_eV_per_atom": -0.891, "structure_is_from": "the Materials Project"}, {"formula": "ZnGa2Te4", "space_group": "I-4", "share_of_atoms": 0.25, "formation_energy_eV_per_atom": -0.471, "structure_is_from": "the Materials Project"}], "energy_above_that_mixture_meV_per_atom": 31}, "structure": {"cell": {"a": 5.481, "b": 5.557, "c": 6.489, "alpha": 112.6, "beta": 112.85, "gamma": 92.03}, "sites": [["Zn", "1a", 0, 0, 0], ["Ga", "1a", 0.5234, 0.4839, 0.0059], ["Ga", "1a", 0.7853, 0.2654, 0.5238], ["Te", "1a", 0.3832, 0.8587, 0.2974], ["S", "1a", 0.1449, 0.1357, 0.7565], ["S", "1a", 0.6459, 0.6112, 0.7554], ["S", "1a", 0.8855, 0.3678, 0.2513]], "relaxed_in": "r²SCAN", "before_relaxation": {"source": "a calculated one from the Open Quantum Materials Database", "space_group": "P1", "cell": {"a": 5.504, "b": 5.572, "c": 6.523, "alpha": 112.52, "beta": 112.78, "gamma": 92.09}, "sites": [["Zn", "1a", 0, 0, 0], ["Ga", "1a", 0.5229, 0.4825, 0.0049], ["Ga", "1a", 0.7854, 0.2644, 0.5225], ["Te", "1a", 0.381, 0.856, 0.2987], ["S", "1a", 0.1461, 0.1294, 0.7519], ["S", "1a", 0.6415, 0.6117, 0.7512], ["S", "1a", 0.8918, 0.374, 0.2538]]}}, "notes_on_the_results": {"notes": ["Through its 1 Te and 3 S, Zn shares corners with 8 Ga. Through its 1 Te and 3 S, each Ga shares corners with 4 Zn and 4 Ga (Ga–S/Te–Ga 105 to 111°).", "No moments survive from a start with parallel spins.", "The band gap is direct, at Γ."]}, "run_times": {"relaxation_and_ground_state": ["The learned potential PET-MAD, first guess at the structure, which DFT may not use (7 atoms): 10 s on 4 vCPUs (AMD EPYC).", "r²SCAN single point, 2 runs (7 atoms): 11 s (45 k-points) and 25 s (64 k-points, spin-polarised) on 4 vCPUs (AMD EPYC).", "r²SCAN single point (7 atoms, 294 k-points): 7 s on 16 vCPUs (AMD EPYC).", "r²SCAN relaxation (7 atoms, 64 k-points, 5 steps): 27 s on 4 vCPUs (AMD EPYC).", "r²SCAN single point with band energies (7 atoms, 64 k-points, bands at 202 k-points): 8 s on 16 vCPUs (AMD EPYC).", "r²SCAN single point with band energies (7 atoms, 64 k-points, bands at 22 k-points): 13 s on 4 vCPUs (AMD EPYC).", "r²SCAN+SOC single point with band energies (7 atoms, 45 k-points, bands at 11 k-points): 11 s on 16 vCPUs (AMD EPYC).", "Together these used 13 vCPU-minutes."]}}